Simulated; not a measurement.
{"film": "amorphous InGaZnO₄ of low density (4.75 g/cm³)", "defect": "an oxygen vacancy", "method": "Plane-wave PAW DFT in VASP 6.6.1, with the potentials In_d, Ga_d_GW, Zn, O and H, at 450 eV, in a periodic amorphous cell of about 72 metal atoms, made self-consistent at the one k-point (¼, ¼, ¼). Each run begins with a rough one in PBEsol, which in a charged cell gives a BRMIX warning, as it starts from neutral atoms. Every run is a single point at a structure that r²SCAN relaxed in our DFT code, in a cell that a learned potential had quenched. A defect's structure is a minimum from a search about one site. It needn't be the lowest there, nor its charge the stable one. The cell has one defect for about 100 O, and a uniform background cancels any charge. Its O are matched to the perfect film's by the least movement, which also names any vacant site, and a distance from the defect is from the nearest of that site and its H. r²SCAN and LAK are meta-GGAs, and HSE06 is a screened hybrid. A shift is a core electron's binding energy, as XPS sees it, less its element's mean in the perfect cell. An initial-state shift has no hole, and is that of the depth of r²SCAN's 1s level, for the metals too. A shift with the hole comes from the cost in total energy of taking an electron from one atom's O 1s, In 3d, Ga 2p or Zn 2p shell and out of the cell, while the valence electrons relax, without spin, and the atoms and the other core electrons are held. That cost less the 1s level's depth is set against its mean over eight O, or two atoms of that metal, drawn at random from the perfect cell, and the difference is added to the initial-state shift. A defect's cell is aligned with the perfect one on the levels of the half of the atoms that lie furthest from the defect. The atoms described are any hydroxyl's O, the nearest metal to any H on metal and, where electrons are trapped, the nearby metal or pair of metals whose spheres gain most s electrons in r²SCAN. Beside an H, those must also match the metals that hold the electrons in our DFT code. If that leaves no O or no metal, the most changed one is added, which is that within 4 Å whose 1s level the defect moves most, up or down. In, Ga and Zn count as bonded to O within 2.65, 2.35 and 2.5 Å, and to H within 2.45, 2.2 and 2.25, and H to O within 1.3.", "film's_making": "The film is modelled by 8 cubic, periodic and stoichiometric cells of 168 atoms, with no surface and no hydrogen of their own. A learned potential cooled each from a melt, at 10 K/ps from 1,900 to 700 K, in a swollen box that it then released, which left it less dense, with wider voids. r²SCAN relaxed the cells to zero pressure, though a cube keeps a shear stress of about 1 GPa, and aged them: it put a vacancy (neutral, and +2) or a proton at each O, or a hydride beside each metal atom, relaxed, undid that and relaxed again, and kept any form that was over 0.04 eV lower with no O–O or metal–metal bond. A wider search can still find lower ones. A sputtered or ALD film isn't made so, and its structure may differ.", "known_errors": "An initial-state shift can have the wrong sign beside a defect: in our first 450 or so defects, r²SCAN's hole added 0.4 to 1.0 eV at a hydroxyl, and took 0.3 to 1.0 eV from a metal with trapped electrons, 0.2 ± 0.1 from a hydride's metal and 0.1 ± 0.2 from an O beside a vacancy. Beside a charged defect that was alone, with no free carriers, the shifts would be roughly 0.2 eV higher for each positive charge and lower for each negative one, which can be 100% of them, and that isn't added. The few drawn atoms leave the zero of the shifts with a hole unsure by about 0.04 eV, or 8% of a shift of 0.5 eV. In five defects' cells, a cutoff of 600 eV or four k-points moved r²SCAN's shifts by at most 0.01 eV, or 2% of their mean size. Between gases, such shifts were within about 5% of those of PySCF with all electrons, though each metal had only two or three gases. No larger cell was tried, and no second code has repeated a film.", "lab_check": "Against hydroxyls' measured O 1s shifts in eight crystalline hydroxides and oxyhydroxides, r²SCAN's were 14% (0.16 eV) off on average, mostly too small, which passes our bar of 25%. LAK's and HSE06's were 12% off. In amorphous InGaZnO₄, ZnGa₂O₄ and ZnAl₂O₄, seven separations of O 1s from a metal's line, less the same in that metal's own oxide, were 92% (0.23 eV) off in r²SCAN, which misses that bar, though the sources themselves scatter by 0.1 to 0.3 eV. The shifts of metal–metal bonds in GaSe and InSe had the right sign and were 33% too small, but are too few for a test. No shift at a vacancy or a hydride was checked.", "series": "XPS shifts: oxygen vacancies in amorphous InGaZnO₄ of low density (4.75 g/cm³)", "cell": {"name": "cell 5, site 150", "atoms_with_no_defect": "In24 Ga24 Zn24 O96", "side_Å": 13.77, "film's_density_g/cm³": 4.75}, "charge": "+2", "metals_about_the_vacant_site_in_the_perfect_film": "In2Ga", "atoms_within_4_Å_of_the_defect_or_described_below,_by_their_numbers_in_this_cell,_xyz_in_Å": "the vacant site: 0.00 0.00 0.00; In 23: -0.42 -1.88 0.94; O 133: 0.68 -0.30 -2.18; O 146: 1.55 -1.53 0.78; In 17: 2.19 -0.30 -0.72; Ga 28: -0.42 1.16 -2.38; O 86: -1.06 -0.60 2.46; O 164: -1.02 2.38 1.34; O 135: 0.33 2.53 -1.44; O 78: -2.18 0.88 -1.98; Ga 34: -1.45 1.18 2.70; O 132: -1.63 -2.82 -0.43; O 157: 2.98 1.43 -0.23; Ga 27: 2.80 2.28 1.35; Zn 62: 2.14 2.97 -1.29; O 95: 2.93 -1.96 -1.68; Zn 51: 2.47 -3.13 -0.18", "atoms": [{"line": "O 1s of atom 86", "is": "the most changed O within 4 Å", "neighbours_(and_how_many_O_each_metal_has)": "Ga at 1.84 Å (4 O), In at 2.09 Å (4 O), In at 2.14 Å (5 O)", "from_the_defect_Å": 2.75, "in_the_perfect_film": "Ga at 1.82 Å (4 O), In at 2.11 Å (5 O), In at 2.11 Å (5 O)", "moved_from_there_Å": 0.17, "initial-state_shift_in_r²SCAN_eV": 0.25, "of_which_the_change_from_the_perfect_film_eV": 0.41, "shift_with_the_hole_eV": {"r²SCAN": 0.19, "LAK": 0.19, "HSE06": 0.22}}, {"line": "In 3d of atom 23", "is": "the most changed metal within 4 Å", "neighbours": "O at 2.01, 2.05, 2.09 and 2.10 Å; nearest metal In at 3.22 Å", "from_the_defect_Å": 2.15, "in_the_perfect_film": "O at 2.06, 2.11, 2.11, 2.11 and 2.20 Å; nearest metal Zn at 3.11 Å", "moved_from_there_Å": 0.15, "initial-state_shift_in_r²SCAN_eV": 0.29, "of_which_the_change_from_the_perfect_film_eV": 0.57, "shift_with_the_hole_eV": {"r²SCAN": 0.29, "LAK": 0.26, "HSE06": 0.35}}], "other_atoms_within_4_Å": {"columns": "the atom (and its neighbours), its distance from the defect in Å, its initial-state shift in r²SCAN, and the change in that from the perfect film, in eV", "rows": ["O 133 (In2Ga, was In2GaZn) 2.31 0.23 0.11", "O 146 (In2Zn, was In2Zn2) 2.31 -0.14 0.15", "In 17 (4 O, was 5 O) 2.32 -0.05 0.08", "Ga 28 (4 O) 2.68 -0.04 0.14", "O 164 (Ga2Zn) 2.92 -0.15 -0.01", "O 135 (GaZn2) 2.93 -0.21 -0.04", "O 78 (Ga2Zn) 3.07 0.13 -0.09", "Ga 34 (4 O) 3.28 -0.06 0.07", "O 132 (In2Zn) 3.28 0.60 0.27", "O 157 (InGaZn) 3.31 0.41 0.17", "Ga 27 (4 O) 3.85 0.07 0.04", "Zn 62 (4 O) 3.88 0.39 -0.02", "O 95 (In2Zn) 3.91 -0.18 -0.07", "Zn 51 (4 O) 3.99 -0.16 -0.05"]}, "initial-state_shifts_in_r²SCAN_of_the_cell's_95_O": {"mean_change_from_the_perfect_film_of_the_9_within_4_Å_eV": 0.1, "greatest_eV": {"here": 1.08, "at_the_same_sites_in_the_perfect_film": 0.91}, "number_over_+0.8_eV": {"here": 2, "at_the_same_sites_in_the_perfect_film": 2}}, "rough_addition_to_the_shifts_beside_the_defect_if_it_were_alone,_with_no_background_or_free_carriers,_as_a_point_charge_in_the_film's_calculated_static_permittivity_eV": 0.61, "mean_seconds_for_one_hole_on_16_vCPUs,_with_the_last_two_starting_from_r²SCAN's_orbitals": {"the start in PBEsol": 394, "r²SCAN": 783, "LAK": 977, "HSE06": 3954}, "run_times": ["r²SCAN ground state, with core levels and field gradients, in VASP, 2 runs (167 to 168 atoms): 539 to 758 s each on 16 vCPUs (AMD EPYC, Intel Xeon).", "single points with a core hole in r²SCAN, then LAK, then HSE06, in VASP, 2 runs (167 atoms): 5,346 to 6,874 s each on 16 vCPUs (AMD EPYC, Intel Xeon).", "LAK ground state, with core levels and field gradients, in VASP (167 atoms): 1,734 s on 16 vCPUs (AMD EPYC).", "HSE06 ground state, with core levels and field gradients, in VASP (167 atoms): 3,997 s on 16 vCPUs (Intel Xeon)."]}